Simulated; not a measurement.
{"formula": "VMo7", "space_group": "R-3m", "property": "electric field gradients and quadrupole couplings", "method": {"name": "r²SCAN", "program": "dft", "known_error": "In our tests on 74 crystals, 83 quadrupole couplings of various elements lay typically 10% from the measured ones, and within 25% four times in five, though small ones can be far off."}, "notes": ["The gradients are for atoms at rest. Vzz is the tensor's principal value of largest size. A coupling is the size of eQVzz/h, for the isotope's tabulated quadrupole moment Q (Stone, IAEA, INDC(NDS)-0833, 2021). A site's number counts its element's sites in the structure's order."], "caution": "Some of these results are doubtful; see the notes after them.", "values": {"sites": {"V": {"Vzz_1e21_V_per_m2": 0.09, "asymmetry": 0.0, "Vzz_axis": "along c (along its bonds to Mo and V)", "isotope": "51V", "quadrupole_coupling_size_MHz": 0.118, "highest_NQR_line_MHz": 0.025}, "Mo1": {"Vzz_1e21_V_per_m2": 0.19, "asymmetry": 0.0, "isotope": "95Mo", "quadrupole_coupling_size_MHz": 0.101, "highest_NQR_line_MHz": 0.03}, "Mo2": {"Vzz_1e21_V_per_m2": null}, "Mo3": {"Vzz_1e21_V_per_m2": null}}}, "structure": {"cell": {"a": 8.848, "c": 10.847}, "sites": [["V", "6c", 0, 0, 0.1248], ["Mo", "6c", 0, 0, 0.3742], ["Mo", "18h", 0.1659, 0.8341, 0.2081], ["Mo", "18h", 0.1657, 0.8343, 0.958]], "relaxed_in": "r²SCAN", "starting_structure": "a calculated one from the Alexandria database"}, "ground_state": {"method": "r²SCAN", "program": "dft", "energy_above_hull_meV_per_atom": 1, "magnetic_order": "none"}, "notes_on_the_results": {"notes": ["In 10²¹ V/m², Vzz comes out as −0.33 (asymmetry 0.63) at Mo2 and −0.25 (asymmetry 1.00) at Mo3. That isn't given as a value, since it changes much with the k-points.", "By Löwdin's projections, V's d orbitals hold 3.86 electrons, and dxy + dx²−y² − (dxz + dyz)/2 − dz² is −0.02, with z along the axis of Vzz. These counts move charge from anions to cations, so they compare only between sites with like neighbours, and to about 0.03 electron. A positive imbalance makes Vzz more positive, but uneven p orbitals, which aren't counted, often outweigh it.", "At Mo1, a coarser mesh of k-points may change the gradient by up to a quarter, or by 0.04 × 10²¹ V/m² where it is small.", "Where the asymmetry is near 1, Vzz's sign and axis say little."]}, "run_times": {"this_property": ["r²SCAN single point with electric field gradients, 2 runs (16 atoms): 21 s (864 k-points) and 27 s (500 k-points) on 16 vCPUs (Intel Xeon).", "r²SCAN single point (16 atoms, 500 k-points): 18 s on 16 vCPUs (Intel Xeon).", "Together these used 18 vCPU-minutes."]}}